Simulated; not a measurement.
{"formula": "AgMnTaS4", "space_group": "Imma", "property": "orbital make-up of the electronic states", "method": {"name": "r²SCAN, with Löwdin's projections of the states", "program": "our DFT code", "known_error": "In our tests on 61 crystals, our DFT code and VASP agreed within 0.05 eV on a centre and 1 point on a share nine times in ten, but another choice of orbitals often changes a share by 10 to 60% of itself, and typically moves a centre by 0.1 eV, or by 0.3 for an early metal's d and 0.7 for a metal's p."}, "notes": ["Our DFT code projects the states on free atoms' orbitals, made orthogonal by Löwdin's method, and our own script averages over energy, so counts and shares are approximate.", "A shell's centre is the mean energy of the middle 80% of its filled states, over all its element's atoms, and its marks are the means around their 10% and 90% points. Its count includes its share of the bonds, so a formally empty shell has one too.", "Energies are from the Fermi level, and states are counted down to −12 eV, or −17 for Ta 5d and S 3p. A shell may have gaps between its marks, so its centre is a mean and needn't be a level. Weight in a distant band can pull a mark far out, and the centre too.", "Densities of states are of both spins, and are converged to about 5%, except beside narrow peaks and in dips. Those at the Fermi level are averaged over about 0.1 eV, so beside a steep edge they take in its tail.", "The rest of the states lies in shells that aren't named, such as most elements' outer s, or in no orbital, as between the atoms. Most metals' empty p shells aren't projected on, so their neighbours' counts and shares take in part of that weight.", "These states are calculated without spin–orbit coupling, which would split Ta 5d.", "The remaining notes are on the crystal's structure and ground state.", "Without a U, r²SCAN can turn an insulating sulfide or selenide with moments into a metal, as r²SCAN did GaV₄S₈ in our tests, though most such metals had no gap in HSE06 either.", "r²SCAN can give a metal moments that are too large, or that the real one lacks, and can choose the wrong order."], "structure": {"cell": {"a": 7.147, "b": 7.343, "c": 10.931}, "sites": [["Ag", "4e", 0, 0.25, 0.612], ["Mn", "4a", 0, 0, 0], ["Ta", "4c", 0.25, 0.25, 0.25], ["S", "8h", 0, 0.0181, 0.248], ["S", "8i", 0.2283, 0.25, 0.0261]], "relaxed_in": "r²SCAN", "starting_structure": "a calculated one from the Alexandria database"}, "values": {"filled_shells": {"Ag 4d": {"electrons_per_atom": 9.7, "centre_eV": -3.98, "lower_mark_eV": -5.4, "upper_mark_eV": -2.0}, "Mn 3d": {"electrons_per_atom": 5.3, "centre_eV": -3.25, "lower_mark_eV": -4.8, "upper_mark_eV": -1.3}, "Ta 5d": {"electrons_per_atom": 3.5, "centre_eV": null, "lower_mark_eV": null, "upper_mark_eV": -1.1}, "S 3p": {"electrons_per_atom": 4.8, "centre_eV": -3.75, "lower_mark_eV": -5.8, "upper_mark_eV": -1.4}}, "states_at_the_fermi_level_per_eV_per_atom": 0.23, "mean_states_per_eV_per_atom_in_ranges_from_the_fermi_level": {"−1.5 to 0 eV": 0.36, "−0.3 to 0 eV": 0.31, "0 to 0.3 eV": 0.18, "0 to 1.5 eV": 0.4}, "shares_at_the_fermi_level_percent": {"S 3p": 43, "Ta 5d": 31, "Mn 3d": 16, "Ag 4d": 4, "the rest": 7}, "states_at_the_fermi_level_per_eV_per_atom_of_its_element": {"Ag 4d": 0.06, "Mn 3d": 0.25, "Ta 5d": 0.51, "S 3p": 0.17}}, "ground_state": {"method": "r²SCAN", "program": "our DFT code", "energy_above_hull_meV_per_atom": 27, "magnetic_order": "antiferromagnetic"}, "notes_on_the_results": {"notes": ["Part of Ta 5d lies far down, among the s bands, which pull its lower mark down to −10.9 eV, and can pull its centre too, which comes out at −4.44 eV, so neither is given as a value.", "Within 1.5 eV of the Fermi level the density of states, per eV and atom and averaged over about 0.1 eV, is highest (0.64) at +0.90 eV. Within 1.5 eV of the Fermi level it is lowest (0.14) at −0.50 eV."]}, "run_times": {"this_property": ["Our DFT code, r²SCAN single point with density of states (14 atoms, 7×7×7 k-mesh, 12×12×12 k-mesh for the density of states, spin-polarised): 2.6 min on 16 vCPUs (AMD EPYC)."]}}